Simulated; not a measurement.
{"formula": "Ag5Cl5F2", "space_group": "C2/m", "property": "magnetic moments under pressure", "method": {"name": "r²SCAN, from cells of slightly less and more volume with the shape and atoms relaxed, at 0 K", "program": "dft", "known_error": "In our tests of r²SCAN on three strongly magnetic metals, the net moment's fall with pressure was within 12% of the measured one in two of them, but three times too small in YFe₂, and in 29 crystals whose d ln m/d ln V was 1 or more, another meta-GGA found no magnetic order in half, and typically differed by a factor of two in the rest."}, "notes": ["The remaining notes are on the crystal's structure and ground state.", "Without a U, r²SCAN can turn an insulating oxide or halide with moments into a metal.", "r²SCAN can give a metal moments that are too large, or that the real one lacks, and can choose the wrong order."], "structure": {"cell": {"a": 12.761, "b": 3.653, "c": 10.675, "beta": 85.82}, "sites": [["Ag", "2a", 0, 0, 0], ["Ag", "4i", 0.118, 0, 0.6028], ["Ag", "4i", 0.3754, 0, 0.7462], ["Cl", "2d", 0, 0.5, 0.5], ["Cl", "4i", 0.2501, 0, 0.3388], ["Cl", "4i", 0.3665, 0, 1.0043], ["F", "4i", 0.0173, 0, 0.2348]], "relaxed_in": "r²SCAN", "starting_structure": "a calculated one from the Alexandria database"}, "values": {"log_moment_slope_with_log_volume": 0.73, "hydrostatic_bulk_modulus_GPa": 24.3}, "ground_state": {"method": "r²SCAN", "program": "dft", "energy_above_hull_meV_per_atom": 21, "magnetic_order": "antiferromagnetic"}, "notes_on_the_results": {"notes": ["With 2% less and more volume (steps of 0.02 in ln V), and the shape and atoms relaxed, in the same magnetic order, the pressure changes by +0.53 and −0.44 GPa, which is a bulk modulus of 24.3 GPa. Each 1% of volume changes a by 0.49%, b by 0.10% and c by 0.33%, and the angles too.", "The integral of the spin density's size, which is 0.08 μB per atom, changes by −1.44% when squeezed and by +1.49% when stretched, so d ln m/d ln V is 0.73."]}, "run_times": {"this_property": ["r²SCAN relaxation in a fixed cell, 9 runs (24 atoms, 180 k-points, spin-polarised): from 99 s (3 steps) to 2.3 min (4 steps) on 16 vCPUs (Intel Xeon), summing to 18 min."]}}